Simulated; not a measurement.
{"formula": "BaEuCu2Te2F2", "space_group": "P4mm", "property": "refractive index and optical absorption", "method": {"name": "r²SCAN by independent particles, moved to HSE06's gap, without excitons, local fields, phonons or spin–orbit coupling", "program": "dft", "known_error": "In our test on PbTe, whose gap spin–orbit coupling nearly closes, this method falsely made it a solar cell of 28% efficiency."}, "notes": ["The onsets share the error of HSE06's gap. In our tests on three rock-salt chalcogenides of divalent europium, HSE06's gap was 1 to 1.5 eV narrower than the measured one, and we have no test on its other compounds.", "The remaining notes are on the crystal's structure and ground state.", "r²SCAN can make the volume of a compound of divalent Eu 5% too small.", "r²SCAN puts europium's filled 4f states too high, so the real gap may be much wider than r²SCAN's.", "With spin–orbit coupling a gap in r²SCAN is usually too narrow, so it needn't be nearer the real one than the gap without.", "r²SCAN can choose the wrong magnetic order, or give one to a crystal that really has none."], "caution": "Some of these results are doubtful; see the notes after them.", "structure": {"cell": {"a": 4.31, "c": 9.307}, "sites": [["Ba", "1a", 0, 0, 0], ["Eu", "1b", 0.5, 0.5, 0.3079], ["Cu", "2c", 0.5, 0, 0.6419], ["Te", "1a", 0, 0, 0.4751], ["Te", "1b", 0.5, 0.5, 0.8103], ["F", "2c", 0.5, 0, 0.1651]], "relaxed_in": "r²SCAN", "starting_structure": "a calculated one from the Open Quantum Materials Database"}, "values": {"refractive_index_at_long_wavelengths": 2.44, "electronic_permittivity": 5.96, "refractive_index_at_589_nm": 2.63, "refractive_index_at_589_nm_by_polarisation": {"across c": 2.68, "along c": 2.5}, "birefringence_at_long_wavelengths": 0.133, "birefringence_at_589_nm": 0.182, "abbe_number": null, "onset_of_direct_absorption_at_1_per_μm_eV": 2.65, "onset_above_band_gap_eV": 0.56, "onset_of_direct_absorption_at_10_per_μm_eV": 3.01, "direct_absorption_at_589_nm_per_μm": 0.06, "efficiency_of_an_ideal_solar_cell_0.5_μm_thick_by_direct_absorption_percent": 12.0}, "ground_state": {"method": "r²SCAN", "program": "dft", "energy_above_hull_meV_per_atom": 42, "magnetic_order": "antiferromagnetic", "kind_of_order_is_decided_in_this_method": false}, "notes_on_the_results": {"notes": ["Spin–orbit coupling takes much of r²SCAN's gap, so this spectrum, which lacks it, may be far from the real one.", "Every transition is moved up by 1.42 eV, which makes the least direct gap 2.09 eV, as in HSE06. That is also its band gap.", "The transition across r²SCAN's least direct gap is weak: its Kane energy 2|p|²/m is 0.01 eV, as a mean over polarisations (0.02 across c and 0.00 along c). That is summed over the 2 transitions within about 0.03 eV of the lowest. The first transition at that point whose mean Kane energy is 1 eV or more lies 1.37 eV higher.", "Direct absorption that is under 1 per μm, but can still matter in a thick piece, begins at the least direct gap of 2.09 eV.", "Some polarisation reaches 1 per μm at 2.63 eV, and at 2.72 eV all of them do, a spread of 0.09 eV. By axis, it is first reached at 2.63 eV across c and 2.72 eV along c.", "Up to 9 eV, the mean ε₂, smoothed by 0.1 eV, has peaks of 2.1 at 3.2 eV, 11 at 4.9 eV, 9.3 at 5.7 eV and 9.1 at 7.7 eV.", "Light of 589 nm lies above the direct gap, so the index there is the real part of a complex one, which we haven't tested and which can change fast with the wavelength. The mean index rises by 0.1640 from 656 to 486 nm, for an Abbe number of 9.9, which doesn't count, since the crystal absorbs at or near those wavelengths.", "Sunlight (AM1.5G) offers 12.6 mA/cm² above the band gap of 2.09 eV, of which a film 500 nm thick on a mirror, with no reflection at its front, absorbs 7.3. With only the radiative loss of a perfect absorber with that gap, a film's efficiency would be 12.0%. That is as uncertain as the absorption near the edge.", "The shift exceeds the gap that it corrects, so the strength of the absorption near the edge is uncertain. Where that absorption is strong, the index is uncertain too, even at long wavelengths. In a magnet one shift for all transitions is crude, and those within an ion's own shell, which colour many such crystals, are missing. If p, d or f levels of Te form a band edge, spin–orbit coupling mixes them, which can brighten a weak or forbidden transition, though not one that parity forbids, and can shrink the spread between polarisations. r²SCAN misplaces the f levels of Eu, so the transitions from or to them are unreliable.", "Spin–orbit coupling, which is left out, narrows the band gap by an estimated 0.27 eV, and may move the onsets by as much. The absorption at 589 nm could then be much stronger.", "The remaining notes are on the crystal's structure and ground state.", "Going by its formulas, the lowest mixture of competing phases holds more trivalent Eu than the crystal does. r²SCAN binds that ion too weakly, and so puts the crystal too low against that mixture.", "The magnetic order is undecided, since the lowest states are too close to rank with confidence."]}, "run_times": {"this_property": ["HSE06 single point with band energies (16 atoms, 32 k-points, bands at 2 k-points, spin-polarised): 53 s on 16 vCPUs (AMD EPYC).", "r²SCAN single point with independent-particle optics (16 atoms, 108 k-points, 211 bands, k·p interpolation between the k-points, spin-polarised): 6.2 min on 4 vCPUs (Intel Xeon).", "r²SCAN single point with independent-particle optics (16 atoms, 108 k-points, 1 k-point for the optics, 58 empty bands, spin-polarised): 5.2 min on 4 vCPUs (AMD EPYC).", "Together these used 60 vCPU-minutes."]}}